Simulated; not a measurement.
{"formula": "SrS3", "space_group": "Aea2", "property": "point defect", "of": {"defect": "N on S's site", "site": ["S", "8b", 0.1394, 0.1673, 0.6405]}, "method": {"name": "HSE06 supercell at one k-point, with the atoms held where r²SCAN+rVV10 left them after a search in PBEsol, and corrected for its size", "program": "VASP 6.6.1, with our DFT code for the band gap and the permittivities, and pydefect 0.10.1 for the correction", "known_error": "Only two deep acceptors' levels were checked, which were 0.06 and 0.13 eV deeper than measured; it binds localised holes less deeply than our study in r²SCAN, by up to 2 eV in the widest gaps."}, "notes": ["Only the nearest neighbours are listed, so longer bonds may be left out.", "The remaining notes are on the crystal's structure and ground state.", "A real form can lie above another if it is made at high pressure or temperature. DFT can also misrank two forms, as r²SCAN puts rutile above anatase, and hcp Co above bcc.", "The gap in r²SCAN+rVV10 is typically 20 to 30% too narrow, by our tests."], "caution": "Some of these results are doubtful; see the notes after them.", "structure": {"cell": {"a": 6.825, "b": 8.121, "c": 7.088}, "sites": [["Sr", "4a", 0, 0, 0], ["S", "4a", 0, 0, 0.4635], ["S", "8b", 0.1394, 0.1673, 0.6405]], "relaxed_in": "r²SCAN+rVV10", "starting_structure": "a calculated one from the Materials Project"}, "values": {"host_band_gap_eV": 2.02, "stable_charges": [0, -1], "further_charges_may_be_stable": true, "transition_levels": [{"charges": "0/-1", "above_valence_band_eV": 1.06, "below_conduction_band_eV": 0.96}]}, "ground_state": {"method": "r²SCAN+rVV10", "program": "our DFT code", "energy_above_hull_meV_per_atom": 22, "magnetic_order": "none"}, "notes_on_the_results": {"notes": ["Charges from +1 to −1 were calculated, in a supercell of 48 atoms whose images lie 10.6 Å apart. There, at one mean-value k-point, away from Γ, VASP relaxed ten defect structures with PBEsol, and then, with r²SCAN+rVV10, the best at each charge that the defect held. A relaxation stops, often at its first step in the second functional, once it is predicted to gain under 4 meV more in the first or 8 meV in the second, and that gain is counted. One that runs out of steps may have up to 50 meV left. The size correction (after Kumagai and Oba) uses a static permittivity of 8.0 to 15.8 by axis. Of two sites it is on the one that is lowest at a charge of −1, by 0.27 eV in PBEsol. Its other charges were started only there, and on another site its levels may differ.", "VASP then ran HSE06 on four of the defect's structures and on the perfect cell, with the atoms held. Those are the states that were stable in r²SCAN or might become so, and the hybrid hasn't tested any other charge. The valence-band top is the perfect cell's highest level, moved by r²SCAN's step from its k-point to the true top, and the gap of 2.0 eV is HSE06's by our DFT code.", "As the Fermi level rises through the gap, the defect's charge goes from 0 to −1. (0/−1) lies 1.06 eV above the valence-band top and 0.96 eV below the conduction-band bottom. No positive state was found to be stable in the gap (but no starting structure put a second hole into the first one's distortion).", "Counting from the valence-band top, the study from r²SCAN+rVV10's energies, in the same gap, has (0/−1) at 1.04 eV. That study's energy at a charge of 0 isn't plain r²SCAN's, whose self-interaction tends to spread a carrier. The trapped hole's energy is taken from its orbital, as calculated in the same structure without that carrier.", "At a charge of −1, it has 1 S at 1.64 Å, where S had 1 S at 2.08 Å, and lies 0.3 Å off the site. At a charge of 0, with one unpaired electron and 88% of the atoms' spin on one N and one S, it has 1 S at 1.57 Å, where S had 1 S at 2.08 Å, and lies 0.3 Å off the site.", "At a charge of +1, HSE06 leaves a force of 1.6 eV/Å, net of any in the perfect cell, on an atom of a localised state that misses being stable by 0.33 eV, so that state might gain up to some tenths of an eV by relaxing. With self-interaction taken out, the study in r²SCAN traps a hole 1.04 eV from the valence-band top, at a charge of 0. Methods can differ by half an eV or more on such a carrier, even on one structure.", "The remaining notes are on the crystal's structure and ground state.", "Another structure of this formula, one built by analogy with a form of BaS₃, in space group P-42_1m, lies 10 meV per atom below the crystal."]}, "run_times": {"this_property": ["Our DFT code, r²SCAN single point, 2 runs (8 atoms): 5 s (60 k-points) and 8 s (192 k-points) on 4 vCPUs.", "Our DFT code, r²SCAN single point with band energies (8 atoms, 60 k-points, bands at 79 k-points): 7 s on 16 vCPUs (Intel Xeon).", "Our DFT code, r²SCAN single point with band energies (8 atoms, 60 k-points, bands at 15 k-points): 7 s on 4 vCPUs (AMD EPYC 9R45).", "Our DFT code, HSE06 single point with band energies (8 atoms, 108 k-points, bands at 2 k-points): 58 s on 16 vCPUs (AMD EPYC).", "Our DFT code, r²SCAN single point with band energies (8 atoms, 108 k-points, bands at 4 k-points): 9 s on 4 vCPUs (AMD EPYC).", "Our DFT code, r²SCAN DFPT Γ-point phonons, permittivity and Born charges with their ground state (8 atoms, 128 k-points, further k-points of its own for the field's response): 31 s on 16 vCPUs (AMD EPYC).", "Our DFT code, r²SCAN DFPT Γ-point phonons with their ground state (8 atoms, 500 k-points): 40 s on 16 vCPUs (AMD EPYC).", "pydefect, finite-size charge corrections, 23 runs: 2 to 3 s each on 4 vCPUs, summing to 56 s.", "Its runs, timed or not, include those on the perfect crystal, and the semilocal search for the defect's structures."]}}